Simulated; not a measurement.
{"formula": "KAgTcCl6", "space_group": "P-31c", "property": "effective masses", "method": {"name": "r²SCAN+rVV10 without spin–orbit coupling or phonons, as the bare bands' conductivity masses, averaged over each edge's carriers at 300 K", "program": "The DFT code and BoltzTraP2 26.3.1"}, "notes": ["A carrier's mass is the harmonic mean over directions.", "The distance to the next band is the least at one k-point, among the states within 0.1 eV of the edge.", "The masses are averaged over magnetic domains.", "The moments are held in their order, which a real crystal may have lost at 300 K. Another order, even of nearly the same energy, can halve or double a heavy mass.", "Values are capped at 50 mₑ. A heavier mass is only rough, and the interpolation's noise can make it far too light.", "The remaining notes are on the crystal's structure and ground state.", "Without a U, the gap in r²SCAN+rVV10 of a compound with moments on an open d shell can be several times too narrow.", "r²SCAN+rVV10 can choose the wrong magnetic order, or give one to a crystal that really has none."], "caution": "Some of these results are doubtful; see the notes after them.", "values": {"electron_mass_mₑ": 9.8, "electron_masses_by_direction_mₑ": {"in the ab plane": 7.3, "along c": 32}, "electron_density_of_states_mass_mₑ": 8.6, "effective_density_of_conduction_states_at_300_K_per_cm3": 6.3e+20, "distance_to_the_next_conduction_band_of_its_spin_eV": 0.0, "hole_mass_mₑ": "over 50", "hole_masses_by_direction_mₑ": {"in the ab plane": "over 50", "along c": "over 50"}, "hole_density_of_states_mass_mₑ": 25, "effective_density_of_valence_states_at_300_K_per_cm3": 3.2e+21, "distance_to_the_next_valence_band_of_its_spin_eV": 0.0}, "structure": {"cell": {"a": 6.772, "c": 12.437}, "sites": [["K", "2b", 0, 0, 0], ["Ag", "2c", "1/3", "2/3", 0.25], ["Tc", "2d", "2/3", "1/3", 0.25], ["Cl", "12i", 0.041, 0.3911, 0.6397]], "relaxed_in": "r²SCAN+rVV10", "starting_structure": "a calculated one from the Alexandria database"}, "ground_state": {"method": "r²SCAN+rVV10", "program": "dft", "energy_above_hull_meV_per_atom": 50, "magnetic_order": "antiferromagnetic"}, "notes_on_the_results": {"notes": ["Holes: 51 mₑ in the ab plane and 160 along c, with a harmonic mean of 66. Their density-of-states mass, with all bands and valleys, is 25.1 mₑ. At the edge's own wavevector, the next band of its spin lies 0.03 eV lower. Among the states within 0.1 eV of the edge, that vertical distance falls to zero.", "The gap of these bands, 1.51 eV, is well under HSE06's, 2.63, so their edges may be other states than the real ones, or have other shapes.", "The magnetic cell is twice as large as the crystal's primitive cell. That folds the bands, so the next band can be the same one, brought from another wavevector."], "on_the_method": {"known_error": "We have no test on magnets or on bands as narrow as its electrons' and holes', whose masses depend strongly on the functional, and whose real carriers often hop as small polarons."}}, "run_times": {"this_property": ["r²SCAN+rVV10 single point with band energies, 7 runs (36 atoms, 54 k-points, spin-polarised): from 73 s (bands at 20 k-points) to 7.1 min (bands at 160 k-points) on 16 vCPUs, summing to 28 min.", "BoltzTraP2, band interpolation and Boltzmann transport (36 atoms, 28 bands, 122 irreducible k-points): 4 s on 4 vCPUs (AMD EPYC).", "Together these used 7.4 vCPU-hours."]}}